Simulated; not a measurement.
{"formula": "C20H17O2P", "space_group": "Cc", "property": "relaxed structure and formation energy", "method": {"name": "r²SCAN+rVV10", "program": "dft", "known_error": "On molecular and organic crystals with hydrogen in our tests, none with a Hubbard U, it put 14 formation energies 0.1 eV per atom below their measured enthalpies, and made volumes 5% too small, on average. Its competing phases and elements may have used any of our builds. Put on one zero, their energies agreed within 0.13 meV per atom in nine of ten, but about one magnetic run in fifty ended in another state."}, "notes": ["The hull is built from a list of measured and predicted phases of these elements, in the same method. Most of those were relaxed by a learned potential and then loosely by DFT, which in a few left the potential's cell as it was.", "The formation energy leaves out zero-point energy, which matters with so much hydrogen.", "The cohesive energy is relative to free atoms, and not to free molecules.", "An organic compound can lie far above the hull and still keep, since its bonds change only over high barriers.", "The groups are judged by their atoms' distances, and leave out bonds to metals.", "A label such as C1 counts that element's sites, in the structure's order.", "The formation energy is relative to graphite, H₂ molecules, black P (measured enthalpies usually start from red P or else from white P, which lies higher) and O₂ molecules.", "Our list of phases has no other structure of this formula, so none was compared.", "In a crystal of molecules, the gap in r²SCAN+rVV10 was typically 35 to 45% narrower than by G₀W₀ in our tests."], "structure": {"cell": {"a": 11.899, "b": 17.429, "c": 8.419, "beta": 116.19}, "sites": [["C", "4a", 0, 0.0054, 0], ["C", "4a", 0.0049, 0.435, 0.3611], ["C", "4a", 0.0498, 0.0778, 0.0023], ["C", "4a", 0.0608, 0.0595, 0.4817], ["C", "4a", 0.0667, 0.3701, 0.3442], ["C", "4a", 0.0682, 0.49, 0.4894], ["C", "4a", 0.161, 0.0853, 0.9862], ["C", "4a", 0.1724, 0.0524, 0.4658], ["C", "4a", 0.1826, 0.1985, 0.441], ["C", "4a", 0.1949, 0.4805, 0.6015], ["C", "4a", 0.1946, 0.3608, 0.4558], ["C", "4a", 0.2101, 0.3177, 0.0914], ["C", "4a", 0.2222, 0.0206, 0.9686], ["C", "4a", 0.2283, 0.3196, 0.9392], ["C", "4a", 0.2397, 0.1204, 0.4455], ["C", "4a", 0.258, 0.4163, 0.5844], ["C", "4a", 0.2961, 0.2801, 0.2425], ["C", "4a", 0.3312, 0.2829, 0.9364], ["C", "4a", 0.4004, 0.2442, 0.24], ["C", "4a", 0.4168, 0.245, 0.0869], ["H", "4a", 0.0035, 0.1285, 0.0196], ["H", "4a", 0.0145, 0.3271, 0.2457], ["H", "4a", 0.0174, 0.4605, 1.0015], ["H", "4a", 0.0208, 0.1154, 0.481], ["H", "4a", 0.092, 0.2035, 0.3233], ["H", "4a", 0.1299, 0.3466, 0.0927], ["H", "4a", 0.1625, 0.2051, 0.5555], ["H", "4a", 0.163, 0.3509, 0.8238], ["H", "4a", 0.2002, 0.1418, 0.9894], ["H", "4a", 0.2448, 0.4772, 0.2027], ["H", "4a", 0.3091, 0.0253, 0.9572], ["H", "4a", 0.3565, 0.4081, 0.6721], ["H", "4a", 0.3468, 0.284, 0.8188], ["H", "4a", 0.4063, 0.0572, 0.7733], ["H", "4a", 0.4143, 0.499, 0.0144], ["H", "4a", 0.4671, 0.2157, 0.3582], ["H", "4a", 0.4966, 0.216, 0.0841], ["P", "4a", 0.2833, 0.278, 0.4484], ["O", "4a", 0.3378, 0.1141, 0.4333], ["O", "4a", 0.4093, 0.2756, 0.6044]], "relaxed_in": "r²SCAN+rVV10", "before_relaxation": {"source": "a measured one from the Crystallography Open Database", "space_group": "Cc", "cell": {"a": 12.078, "b": 17.734, "c": 8.599, "beta": 115.6}, "sites": [["C", "4a", 0, 0.0033, 0], ["C", "4a", 0.0065, 0.4309, 0.369], ["C", "4a", 0.0482, 0.0728, 0.003], ["C", "4a", 0.06, 0.0608, 0.4838], ["C", "4a", 0.0669, 0.3675, 0.352], ["C", "4a", 0.0675, 0.4848, 0.4901], ["C", "4a", 0.1561, 0.0801, 0.9886], ["C", "4a", 0.1688, 0.0543, 0.4684], ["C", "4a", 0.1811, 0.1987, 0.4436], ["C", "4a", 0.1901, 0.4763, 0.5976], ["C", "4a", 0.1918, 0.3586, 0.4595], ["C", "4a", 0.214, 0.314, 0.106], ["C", "4a", 0.2159, 0.0167, 0.9704], ["C", "4a", 0.2333, 0.314, 0.9583], ["C", "4a", 0.2368, 0.1211, 0.449], ["C", "4a", 0.2528, 0.4135, 0.5825], ["C", "4a", 0.2962, 0.279, 0.2538], ["C", "4a", 0.3332, 0.2792, 0.9576], ["C", "4a", 0.3979, 0.2445, 0.2517], ["C", "4a", 0.4147, 0.2447, 0.103], ["H", "4a", 0.0076, 0.1155, 0.0145], ["H", "4a", 0.0248, 0.3312, 0.2698], ["H", "4a", 0.0258, 0.4727, 0.9997], ["H", "4a", 0.027, 0.1082, 0.4835], ["H", "4a", 0.1061, 0.2029, 0.338], ["H", "4a", 0.1452, 0.3377, 0.1054], ["H", "4a", 0.1591, 0.2027, 0.5392], ["H", "4a", 0.1774, 0.3379, 0.8592], ["H", "4a", 0.1893, 0.1277, 0.9912], ["H", "4a", 0.2309, 0.4873, 0.1805], ["H", "4a", 0.2887, 0.0219, 0.9592], ["H", "4a", 0.336, 0.408, 0.6549], ["H", "4a", 0.3457, 0.279, 0.8582], ["H", "4a", 0.4234, 0.0629, 0.7973], ["H", "4a", 0.4262, 0.4987, 0.0088], ["H", "4a", 0.4551, 0.2212, 0.3506], ["H", "4a", 0.483, 0.2208, 0.1023], ["P", "4a", 0.2805, 0.2771, 0.4542], ["O", "4a", 0.3333, 0.1154, 0.4407], ["O", "4a", 0.4012, 0.275, 0.6067]]}}, "values": {"formation_energy_eV_per_atom": -0.113, "energy_above_hull_meV_per_atom": 180, "cohesive_energy_eV_per_atom": 5.19, "band_gap_eV": 3.29, "gap_is_direct": true, "least_direct_gap_eV": 3.29, "density_g_per_cm3": 1.36, "volume_Å3_per_atom": 9.79, "magnetic_order": "none", "covalent_groups_of_non_metals_per_formula_unit": {"C20H17O2P": 1}, "dimensions_of_bonding": 0, "is_polar": true, "nearest_neighbours_Å": {"C–H": 1.08, "C–O": 1.22, "C–C": 1.38, "P–O": 1.5}, "neighbours": {"C1, C2, C3, C4, C5, C6, C7, C10, C12, C13, C14, C16, C18, C19 and C20": "1 H at 1.08 to 1.09 Å and 2 C at 1.38 to 1.40 Å (C–C–C 120 to 121°)", "C8": "3 C (2 at 1.40 and 1 at 1.48 Å)", "C9": "2 H at 1.10 Å (106° apart), 1 C at 1.51 Å and 1 P at 1.81 Å (C–C–P 114°)", "C11 and C17": "2 C at 1.39 to 1.40 Å (120° apart) and 1 P at 1.81 Å", "C15": "1 O at 1.22 Å and 2 C at 1.48 and 1.51 Å", "H1, H2, H3, H4, H5, H6, H7, H8, H9, H10, H11, H12, H13, H14, H15, H16 and H17": "1 C at 1.08 to 1.10 Å", "P": "1 O at 1.50 Å and 3 C at 1.81 Å", "O1": "1 C at 1.22 Å", "O2": "1 P at 1.50 Å"}, "lowest_mixture_of_other_formulas": [{"formula": "C", "share_of_atoms": 0.388}, {"formula": "CH4", "space_group": "I-43m", "share_of_atoms": 0.354, "formation_energy_eV_per_atom": -0.258, "structure_is_from": "the Materials Project"}, {"formula": "C4H12P2O3", "space_group": "C2/c", "share_of_atoms": 0.175, "formation_energy_eV_per_atom": -0.635, "structure_is_from": "OQMD"}, {"formula": "CH5PO3", "space_group": "P2_1/c", "share_of_atoms": 0.083, "formation_energy_eV_per_atom": -1.091, "structure_is_from": "the Materials Project"}], "energy_above_that_mixture_meV_per_atom": 180}, "measured": ["Measured at an unlisted temperature: a = 12.078 Å, b = 17.734 Å, c = 8.599 Å and β = 115.60° (Zhao et al., Organic Chemistry Frontiers, 2019; COD 1554729). The relaxed volume is 5.7% smaller. In the measured cell, the relaxed fractional coordinates put every atom but H within 0.15 Å of its measured place, and every H within 0.34 Å. A measured place of H is often rough, above all where it was found with X-rays, which hardly see H and put it too near the atom that it is bonded to."], "notes_on_the_results": {"notes": ["DFT reaches this structure both by itself and after a learned potential has taken the relaxation's first steps. No distortion of lower symmetry was looked for, except any that an order of spins or orbitals brings, so the crystal may be unstable against one.", "Its volume ends 6% smaller than in the measured structure from which it began. The calculation leaves out thermal and zero-point expansion.", "The strongest bonds, judged by their lengths, form separate C₂₀H₁₇PO₂ groups, and the shortest contact between those is H–O at 2.17 Å. Between atoms other than H it is C–O at 3.27 Å.", "No moments survive from a start with parallel spins.", "The band gap is direct, at the zone-boundary point k = (0, 1, 0). The valence bands are as high at a point near k = (0, 0, 0.3), to within 0.01 eV. Here k is in the reciprocal axes of the conventional cell."]}, "run_times": {"relaxation_and_ground_state": ["The learned potential PET-MAD, first guess at the structure, which DFT may not use (80 atoms): 40 s on 4 vCPUs (AMD EPYC).", "r²SCAN+rVV10 single point, 2 runs (80 atoms, spin-polarised): 22 s (12 k-points) and 29 s (18 k-points) on 16 vCPUs (Intel Xeon).", "r²SCAN+rVV10 relaxation, 3 runs (80 atoms): from 41 s (12 k-points, 14 steps) to 62 s (12 k-points, 12 steps) on 16 vCPUs (Intel Xeon), summing to 2.4 min.", "r²SCAN+rVV10 single point with band energies, 2 runs (80 atoms, 18 k-points): 30 s (bands at 16 k-points) and 56 s (bands at 46 k-points) on 16 vCPUs (Intel Xeon).", "Together these used 78 vCPU-minutes."]}}